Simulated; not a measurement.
{"formula": "Sr2Rh5Cu12", "space_group": "R-3m", "property": "plasma frequency and Fermi velocity", "method": {"name": "r²SCAN", "program": "The DFT code and BoltzTraP2 26.3.1", "known_error": "In our tests on 28 metals, its plasma frequencies missed the measured ones by 13% in the median and were mostly too high, most of all in the magnets Fe and FeSn, at 1.7 and 2.6 times the measured."}, "notes": ["BoltzTraP2 interpolated the bands from 598 irreducible k-points. The sums over the Fermi surface are at 300 K, without spin–orbit coupling. The plasma frequency is Drude's, unscreened. All electrons are taken to have one mean free path λ, which isn't calculated. Correlations that make electrons heavier are left out.", "These are the figures of the magnetic order that is given, and can change much with that order."], "caution": "The crystal's structure or ground state is in some doubt; see the notes after the results.", "values": {"plasma_frequency_eV": 2.32, "rms_fermi_velocity_1e5_m_per_s": 2.57, "resistivity_times_mean_free_path_1e-16_ohm_m2": 26.2, "lowest_plasma_frequency_eV": 2.13, "highest_plasma_frequency_eV": 2.66, "resistivity_times_mean_free_path_along_best_axis_1e-16_ohm_m2": 20.0, "resistivity_times_mean_free_path_along_worst_axis_1e-16_ohm_m2": 31.1, "spin_polarisation_of_current_percent": 7}, "structure": {"cell": {"a": 8.722, "c": 12.819}, "sites": [["Sr", "6c", 0, 0, 0.3405], ["Rh", "6c", 0, 0, 0.0978], ["Rh", "9d", 0.5, 0, 0.5], ["Cu", "18f", 0.289, 0, 0], ["Cu", "18h", 0.1658, 0.8342, 0.1749]], "relaxed_in": "r²SCAN", "starting_structure": "a calculated one from the Alexandria database"}, "ground_state": {"method": "r²SCAN", "program": "dft", "energy_above_hull_meV_per_atom": 26, "magnetic_order": "ferromagnetic", "kind_of_order_is_decided_in_this_method": false}, "notes_on_the_results": {"notes": ["The plasma frequency is 2.13 eV in the ab plane and 2.66 along c, with a root mean square of 2.32.", "The resistivity times λ is 31.1 × 10⁻¹⁶ Ω m² in the ab plane and 20.0 along c, with a harmonic mean of 26.2.", "The mean plasma frequency is 1.69 eV for the majority spin and 1.58 eV for the minority spin, which add in squares. In these sums the two spins have 0.19 and 0.28 states per eV and atom, with root-mean-square velocities of 2.96 and 2.27 × 10⁵ m/s. With one relaxation time, the current's spin polarisation is 7%, in favour of the majority spin.", "The remaining notes are on the crystal's structure and ground state.", "The magnetic order is undecided, since the lowest states are too close to rank with confidence. DFT often gives a metal weak moments that the real one lacks, so this one's may not be real."]}, "run_times": {"this_property": ["r²SCAN single point with band energies, 13 runs (19 atoms, 400 k-points, spin-polarised): from 42 s (bands at 133 k-points) to 2.5 min (bands at 160 k-points) on 16 vCPUs, summing to 19 min.", "BoltzTraP2, band interpolation and Boltzmann transport, 4 runs (19 atoms, 19 bands): from 6 s (98 irreducible k-points) to 8 s (598 irreducible k-points) on 4 vCPUs (AMD EPYC), summing to 27 s.", "Together these used 5.2 vCPU-hours."]}}